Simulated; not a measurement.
{"formula": "BaTe3S6", "space_group": "Cmc2_1", "property": "relaxed structure and formation energy", "method": {"name": "r²SCAN+rVV10", "program": "dft"}, "notes": ["A learned potential took the relaxation's first steps, and DFT finished it. No distortion of lower symmetry was looked for, except any that an order of spins or orbitals brings, so the crystal may be unstable against one.", "The values with spin–orbit coupling rest on a further run, with no atom moved. All the others leave it out.", "The hull is built from a list of measured and predicted phases of these elements, in the same method. Most of those were relaxed by a learned potential and then loosely by DFT, which in a few left the potential's cell as it was.", "A label such as Te1 counts that element's sites, in the structure's order.", "The formation energy is relative to bcc Ba, trigonal Te and orthorhombic S₈.", "Our list of phases has no other structure of this formula, so none was compared.", "Without spin–orbit coupling, a narrow gap in r²SCAN+rVV10 of a compound of Sb, Te, Hg or Tl can be too wide as well as too narrow.", "With spin–orbit coupling a gap in r²SCAN+rVV10 is usually too narrow, so it needn't be nearer the real one than the gap without."], "caution": "Some of these results are doubtful; see the notes after them.", "values": {"formation_energy_eV_per_atom": -0.478, "energy_above_hull_meV_per_atom": 67, "cohesive_energy_eV_per_atom": 3.3, "band_gap_eV": 0.69, "gap_is_direct": false, "least_direct_gap_eV": 0.83, "density_g_per_cm3": 4.35, "volume_Å3_per_atom": 27.17, "magnetic_order": "none", "formation_energy_with_spin_orbit_eV_per_atom": -0.472, "band_gap_with_spin_orbit_eV": 0.59, "least_direct_gap_with_spin_orbit_eV": 0.75, "dimensions_of_bonding": 3, "is_polar": true, "nearest_neighbours_Å": {"Te–S": 2.35, "Ba–S": 3.13}, "neighbours": {"Ba": "9 S (8 at 3.13 to 3.54 and 1 at 3.97 Å) and 1 Te at 3.85 Å [2 more Te at 4.10 Å]", "Te1": "2 S at 2.47 Å (92° apart) and 1 Ba at 3.85 Å", "Te2": "6 S at 2.35 to 3.10 Å [TeS₆ octahedron, uneven bonds, angles 80 to 98°]", "S1": "2 Te at 2.55 Å (87° apart) and 2 Ba at 3.54 and 3.97 Å", "S2": "4 Te (2 at 2.65 and 2 at 3.10 Å, the nearest two 83° apart) and 1 Ba at 3.13 Å", "S3": "3 Te (1 at 2.47, 1 at 2.80 and 1 at 2.93 Å) and 1 Ba at 3.23 Å", "S4": "1 Te at 2.35 Å and 2 Ba at 3.27 and 3.40 Å"}, "lowest_mixture_of_other_formulas": [{"formula": "BaTeS3", "space_group": "Pnma", "share_of_atoms": 0.5, "formation_energy_eV_per_atom": -1.089, "structure_is_from": "the Materials Project"}, {"formula": "S", "share_of_atoms": 0.3}, {"formula": "Te", "share_of_atoms": 0.2}], "energy_above_that_mixture_meV_per_atom": 67}, "structure": {"cell": {"a": 10.382, "b": 14.896, "c": 7.028}, "sites": [["Ba", "4a", 0, 0.2302, 0], ["Te", "4a", 0, 0.0494, 0.3922], ["Te", "8b", 0.1697, 0.4245, 0.6706], ["S", "4a", 0, 0.3191, 0.5324], ["S", "4a", 0, 0.4393, 0.9511], ["S", "8b", 0.1717, 0.0639, 0.85], ["S", "8b", 0.2163, 0.1906, 0.3269]], "relaxed_in": "r²SCAN+rVV10", "before_relaxation": {"source": "a calculated one from the Alexandria database", "space_group": "Cmc2_1", "cell": {"a": 10.311, "b": 15.25, "c": 7.343}, "sites": [["Ba", "4a", 0, 0.2305, 0], ["Te", "4a", 0, 0.0531, 0.4094], ["Te", "8b", 0.1708, 0.4289, 0.6943], ["S", "4a", 0, 0.3235, 0.5673], ["S", "4a", 0, 0.439, 0.9719], ["S", "8b", 0.1754, 0.0609, 0.8859], ["S", "8b", 0.2078, 0.1869, 0.3346]]}}, "notes_on_the_results": {"notes": ["With a gap as narrow as this crystal's, r²SCAN+rVV10 can put the wrong valley lowest, as it does in Ge.", "Through its 9 S, Ba shares faces with 2 Te, edges with 3 Te, and corners with 6 Ba and 6 Te. Through its 2 S, Te1 shares an edge with 1 Ba, and corners with 4 Te (Te–S–Te 88 to 112°). Through its 6 S, Te2 shares faces with 1 Ba and 1 Te, edges with 1 Ba and 2 Te, and corners with 3 Ba and 4 Te (Te–S–Te 88 to 143°).", "No moments survive from a start with parallel spins.", "The band gap is indirect, from a point near k = (0, 0.44, 0) to a point near k = (0.41, 0, 0). The least direct gap lies at a point near k = (0.41, 0, 0). Here k is in the reciprocal axes of the conventional cell."], "on_the_method": {"known_error": "On compounds with a large volume per atom in our tests, it missed measured formation enthalpies by 0.06 eV per atom and volumes by 1.7% on average. Its competing phases and elements may have used any of our builds. Put on one zero, their energies agreed within 0.13 meV per atom in nine of ten, but about one magnetic run in fifty ended in another state."}}, "run_times": {"relaxation_and_ground_state": ["The learned potential PET-MAD, first guess at the structure, which DFT may not use (20 atoms): 10 s on 4 vCPUs (AMD EPYC).", "r²SCAN+rVV10 single point, 2 runs (20 atoms): 9 s (24 k-points, spin-polarised) and 12 s (72 k-points) on 16 vCPUs (AMD EPYC).", "r²SCAN+rVV10 single point (20 atoms, 24 k-points): 16 s on 4 vCPUs (AMD EPYC).", "r²SCAN+rVV10 relaxation (20 atoms, 36 k-points, 9 steps): 22 s on 16 vCPUs (AMD EPYC).", "r²SCAN+rVV10 single point with band energies, 2 runs (20 atoms, 54 k-points): 17 s (bands at 22 k-points) and 31 s (bands at 61 k-points) on 16 vCPUs (AMD EPYC).", "r²SCAN+rVV10+SOC single point with band energies, 2 runs (20 atoms, 24 k-points): 29 s (bands at 11 k-points) and 53 s (with a search for the band edges over many further k-points) on 16 vCPUs (AMD EPYC).", "Together these used 48 vCPU-minutes."]}}